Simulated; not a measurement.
{"formula": "CsBeAsO4", "space_group": "Pna2_1", "property": "lattice thermal conductivity", "of": {"temperature_K": 300}, "method": {"name": "the phonons' Boltzmann equation with three-phonon, four-phonon and isotope scattering, and wave-like tunnelling between branches, on forces from r²SCAN", "program": "The DFT code, phono3py 4.13 and FourPhonon 1.3, with our own scripts for the force constants", "known_error": "In our tests near 300 K, some in PBEsol, crystals that were too anharmonic for this method or had imaginary modes came out at 0.3 to 4 times the measured value."}, "notes": ["An element's sites are numbered in the order in which the structure lists them.", "Wavevectors q are in the reciprocal axes of the conventional cell.", "The remaining notes are on the crystal's structure and ground state.", "The gap in r²SCAN is typically 20 to 30% too narrow, by our tests."], "caution": "Some of these results are doubtful; see the notes after them.", "values": {"conductivity_W_per_m_K": null}, "structure": {"cell": {"a": 9.412, "b": 8.846, "c": 5.167}, "sites": [["Cs", "4a", 0.0061, 0.1826, 0], ["Be", "4a", 0.1706, 0.405, 0.4993], ["As", "4a", 0.1742, 0.5858, 0.9977], ["O", "4a", -0.0001, 0.6225, 0.9823], ["O", "4a", 0.2228, 0.4464, 0.7921], ["O", "4a", 0.2239, 0.538, 0.3003], ["O", "4a", 0.2416, 0.2445, 0.4081]], "relaxed_in": "r²SCAN", "starting_structure": "a measured one from the Crystallography Open Database"}, "ground_state": {"method": "r²SCAN", "program": "dft", "energy_above_hull_meV_per_atom": 0, "magnetic_order": "none"}, "notes_on_the_results": {"notes": ["The conductivity isn't settled, since the calculation gives its phonons a mean width of 11.0% of their frequencies, which is too wide for the method, whose limit is 8%. That width may be the method's error, since the crystal has stiff bonds, with phonons up to 1025 cm⁻¹, and where such bonds swing, as in a molecular ion, this method can overstate four-phonon scattering. Without four-phonon scattering, whose calculated rates are unsure once they are so high, the mean width would be 5.9%. The fitted force constants give no imaginary phonon.", "The solution itself came to 0.88 W/(m K), as a mean over directions. That and the figures below may be far off, and count as no values. In our tests, crystals that were too anharmonic mostly came out at 0.4 to 0.9 times their measured conductivities, but CuI at 4 times. The force constants were fitted to the forces in 70 randomly displaced supercells, with Born charges found by perturbation theory with r²SCAN.", "By direction, the solution came to 0.76 W/(m K) along a, 0.95 along b and 0.92 along c.", "The heat capacity is 1.91 MJ/(m³ K). In displacements as large as classical thermal motion's, the cubic forces are 17% of the harmonic ones. The strongest bonds set that figure, which says little of a loosely held atom. Over all the modes, most of which carry little heat, the phonons' widths are on average 11.0% of their frequencies, and would be 5.9% without four-phonon scattering. Four-phonon collisions make 30% of the scattering of those that carry the heat.", "Half of the heat is carried by phonons below 52 cm⁻¹, and nine tenths below 262, in a spectrum that reaches 1025 and whose widest gap runs from 475 to 623. Half is carried by free paths of over 1.6 nm, in modes that hold 1.8% of the heat capacity. Half is carried by phonons that are faster than 2.1 km/s, and half by those that live longer than 1.3 ps. These medians follow whichever modes still carry the heat, so more scattering can raise them.", "By frequency, in steps of 50 cm⁻¹ from zero, the shares of the heat are 49, 12, 12, 13, 3, 1, 1, 2 and 3%, with 4% above 450. By branch, counted from the lowest at each wavevector, the first 6 carry 3, 16, 21, 7, 3 and 1%, and the other 78 together 48%.", "These are the 8 modes with the largest shares of the heat on this mesh of 225 wavevectors, each with its number of equivalent wavevectors, its frequency, speed and lifetime, and their joint share: branch 3 at q = (1/5, 0, 0), ×2, 22 cm⁻¹, 2.9 km/s, 18 ps, 5.8%; branch 2 at q = (0, 0, 1/9), ×2, 22 cm⁻¹, 2.9 km/s, 13 ps, 4.4%; branch 3 at q = (1/5, 1/5, 0), ×4, 29 cm⁻¹, 2.5 km/s, 10 ps, 4.3%; branch 3 at q = (0, 1/5, 0), ×2, 24 cm⁻¹, 2.9 km/s, 11 ps, 3.9%; branch 2 at q = (0, 1/5, 0), ×2, 24 cm⁻¹, 2.9 km/s, 11 ps, 3.8%; branch 2 at q = (1/5, 0, 0), ×2, 18 cm⁻¹, 2.4 km/s, 12 ps, 2.7%; branch 4 at q = (0, 1/5, 0), ×2, 31 cm⁻¹, 3.7 km/s, 4.2 ps, 2.4%; branch 4 at q = (0, 0, 1/9), ×2, 33 cm⁻¹, 4.3 km/s, 2.5 ps, 1.8%. The modes nearest Γ also stand for the longer waves that the mesh misses, so their shares, and those of the lowest frequencies, depend on the mesh. The four-phonon rates are sampled at random, so the lifetime and share of a mode that is scattered mostly that way can be far off.", "It would be 34% higher without four-phonon scattering, the same with one isotope of each element, and 1% lower by relaxation times, which treat every collision as resisting the flow. Tunnelling between modes gives 53% of it, or 0.47 W/(m K), which is left out of the shares of the heat above. Our own correction for the longest sound waves, which phono3py's mesh samples poorly, gives 7% of the conductivity. In grains of 100 nm, whose walls scatter every phonon, it is 0.83 W/(m K), or 94% as much. That includes 0.47 W/(m K) of tunnelling, which was calculated again with the walls' scattering added to the modes' widths. Of the heat in those grains, tunnelling aside, half is carried below 64 cm⁻¹ and nine tenths below 336, and the lowest three branches carry 35%. With tunnelling, the conductivity within such a grain is 0.72 W/(m K) along a, 0.90 along b and 0.88 along c. Tunnelling isn't calculated again for the mean values without four-phonon scattering and with one isotope of each element, but is held at 0.47 W/(m K).", "By the fitted force constants, the lowest optical mode at Γ is 9 cm⁻¹, with 56% of its kinetic energy on O (19% on O1 and 15% on O4) and 35% on Cs; and the lowest mode of the waves that double the cell, at q = (1/2, 1/2, 0), is 29 cm⁻¹, with 47% of its kinetic energy on Cs, 39% on O (12% on O4 and 10% on O1) and 12% on As. Under 40 cm⁻¹ the fit can be off by tens of cm⁻¹, and can hide a weak instability. A mode can be low because its atoms are heavy, so these shares needn't show which atom is held most loosely.", "At 300 K its phonons are strongly damped. Heat then also shifts their frequencies, which is left out, and can change the value by a third or more. The widths and the four-phonon share may be too high, and the conductivity too low, since the crystal has stiff bonds, with phonons up to 1025 cm⁻¹, and where such bonds swing, as in a molecular ion, this method can overstate four-phonon scattering.", "In its harmonic spectrum, by frozen waves, a mode at Γ or on the zone's boundary is too soft, beside the calculation's noise, to be sure of its frequency or that it's real."]}, "run_times": {"this_property": ["Drawing of randomly displaced supercells: 3 s on 4 vCPUs (AMD EPYC).", "r²SCAN single point, 74 runs: from 7 s (140 atoms, 1 k-point) to 29 s (140 atoms, 4 k-points) on 16 vCPUs, summing to 19 min.", "r²SCAN DFPT permittivity and Born charges with their ground state (28 atoms, 24 k-points, further k-points of its own for the field's response): 21 s on 16 vCPUs (AMD EPYC).", "phono3py and FourPhonon, phonon Boltzmann transport with three-phonon scattering and randomly sampled four-phonon processes, after a fit of force constants to given forces (28 atoms, 225 three-phonon q-points): 10 min on 16 vCPUs (AMD EPYC).", "Together these used 7.8 vCPU-hours."]}}